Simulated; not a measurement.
{"reaction": "[Ag(C₂H₃O₂)(H₂O)₂] + C₂H₃O₂⁻ ⇌ [Ag(C₂H₃O₂)₂(H₂O)]⁻ + H₂O", "what": "Binding of C₂H₃O₂⁻, to give Ag(I) with 2 × acetate, at a net charge of −1", "ligand": {"name": "acetate", "as_a_neutral_molecule": "C₂H₄O₂", "SMILES_without_its_movable_protons,_and_with_its_donors_numbered": "[O-:1]C(C)=[O:2]"}, "about": "An equilibrium in water at 25 °C and infinite dilution, of the sort that decides what wet etches, cleans and polishes dissolve and keep in solution. A complex here has one central atom, and is given in its lowest form found, with whatever number of bound waters that has. Ions and ligands are crossed to fill series, so many of these species would really precipitate, polymerise or react further, or form too slowly to be seen, and none of that is considered.", "series": ["Binding of C₂H₃O₂⁻, to give M(I) with 2 × acetate, at a net charge of −1", "Binding of L, with a charge of −1, to give Ag(I) with 2 × L, at a net charge of −1", "Binding of C₂H₃O₂⁻, to give Ag(I) with n × acetate, at a net charge of +1 − n"], "method": {"solvent": "There are two models of the water, both inside a continuum. The fuller one gives each solute 12 explicit outer waters, beyond any that are bound to its centre. The other has no outer waters. The continuum has no hydrogen bonds, and hydrates small or highly charged ions too weakly, so without outer waters a reaction that neutralises charge is often too favourable by many powers of ten.", "structures": "The learned potential OrbMol-v2, with a cheap continuum and corrections from DFT, searched the number of bound waters, the donors, the protons' places, the shape and the conformation. The lowest forms were then relaxed in B3LYP-D4 by PySCF, in C-PCM water with SMD's radii, with def2-SVP on H to F, def2-TZVP on heavier atoms (less the main groups' f functions), and diffuse functions on N, chalcogens and halogens. They were ranked by their free energy in ωB97M-V, the main method, less 8 kJ/mol for each bound water, which is our estimate of its gain from outer waters. The lowest was given outer waters, as were any close second and any likely form with one or two more bound waters, which may last only among outer ones. The lowest of those was then taken, by that method and the potential's vibrations, or by DFT's own where those were in doubt. It's used in every method. The model with no outer waters uses the form from which that cluster was begun, which needn't be its own lowest. Except under its clusters, a species is described below as it is with no outer waters.", "outer_waters": "The learned potential searched about 250 arrangements of the outer waters on that form, and B3LYP-D4 relaxed the whole of the likeliest cluster in which the solute keeps its protons and ligands. Its vibrations are from one-sided differences of DFT's forces, less the potential's estimate of their anharmonic error. A solute X has the chemical potential of X(H₂O)₁₂, less that of (H₂O)₁₂ at a twelfth of the liquid's concentration. One minimum so stands for the liquid's many arrangements. Bound waters may come off as it relaxes, which leaves more than 12 outer ones, and those further ones are subtracted at water's own chemical potential. The solute's conformation isn't searched again among the waters, so it may keep an inner hydrogen bond that they would really open. A free ligand, or an ion with only water's ligands, usually has the mean of two or three independent searches. Any CCSD(T) value with outer waters is ωB97M-V's, plus what CCSD(T) changes in the reaction without them, in which each proton is for this counted as H₃O⁺ less H₂O. There is none if a species has another form among the waters.", "free_energies": "All methods share the terms for nuclear motion: a rigid rotor with B3LYP-D4's unscaled harmonic vibrations, from differences of its forces, with Grimme's free-rotor entropy for modes under about 100 cm⁻¹. Small imaginary wavenumbers, which waters' nearly free turns often give, count as real. The terms include the spin's multiplicity and the symmetry number, which for a complex and its clusters is that of its donors on the nearest ideal polyhedron, halved if it's chiral and its ligand isn't. A linear complex has the whole molecule's, if that is larger. Other forms, conformers and orbital degeneracy aren't counted. Solutes are at 1 mol/L, and water is the pure liquid.", "energies": "Final energies are single points by PySCF, in the def2-TZVPD basis with density fitting, in SMD's continuum of water at 25 °C, with SMD18's radii for Br and I and at least 2 Å for each metal. Elements past Kr have def2's scalar-relativistic core potentials, and there is no other relativity, no spin–orbit coupling and no counterpoise correction. The second continuum is C-PCM, with 1.2 times the van der Waals radii (1.32 Å for H, and at least 2.4 Å for metals) and no surface tensions. The values in a vacuum are on the same structures. There most ions with two or more negative charges don't bind their last electrons, which only the basis holds in. CCSD(T) is a composite estimate of its basis limit in a vacuum, with ωB97M-V's solvation energy added: Hartree–Fock in quadruple zeta, MP2's correlation extrapolated from triple and quadruple zeta (both by PySCF), and Psi4's DLPNO-CCSD(T) less its local MP2 in triple zeta, with its normal cut-offs, but for a tight one on pairs and looser ones on triples. The bases are jun-cc-pV(n+d)Z for H, B to F and Al to Cl, cc-pwCVnZ for the d block, and aug-cc-pwCVnZ less its highest diffuse shell for the heavier p block, with core potentials from Cu on. The d block's outer cores and the heavier p block's d shells are correlated, and other cores are frozen. On 14 small reactions of ours, the local approximation was 0.014 eV (0.6% of their mean size) from canonical CCSD(T) on average, and at most 0.04 eV (3%), and bound every complex a little too weakly.", "water": "With outer waters, a water molecule's chemical potential is the step from (H₂O)₁₂ to (H₂O)₁₃, by the means of about 16 searches of each. Without them, it's that of one molecule in the continuum, at 55.34 mol/L.", "properties": "Charges, spins and Wiberg's bond orders are of ωB97M-V's orbitals in SMD, in intrinsic atomic orbitals that are built on the free atoms' Hartree–Fock orbitals. The frontier levels are that calculation's too, where the lowest empty one is often a diffuse state, and the dipole is about the centre of mass.", "tests": "Of 464 species that were searched again with twice the starts, 13 came out over 14 kJ/mol lower with outer waters, which is 2.5 powers of ten in a constant, and 13 as much higher. The largest fall was 25 kJ/mol. Of 925 searches of outer waters on ions that had several, 1 ended over 25 kJ/mol above their middle one, or the lower of two. Such a stray is left out, but wouldn't be noticed in a complex with a ligand, which nearly always has only one. In 189 reactions with no outer waters, ωB97M-V/def2-QZVPPD was 2.9 kJ/mol from the main method on average (4.2% of their free energies' mean size). In 189 reactions with no outer waters, ωB97M-V by Psi4 was 0.9 kJ/mol from the main method on average (1.3% of their free energies' mean size).", "runs": "The runs below include those on rival forms, whose warnings needn't apply to the forms that are used."}, "results": [{"model": "with 12 outer waters", "equation": "[Ag(C₂H₃O₂)(H₂O)₂] + C₂H₃O₂⁻ ⇌ [Ag(C₂H₃O₂)₂(H₂O)]⁻ + H₂O", "known_error": "Against 553 binding constants that were measured, or follow from measured constants, ωB97M-V's values with 12 outer waters were 2.5 powers of ten off on average (50% of their mean size), with a mean error of +1.8. The other methods' average misses were: PBE0-D3(BJ) 3.3, r²SCAN-D4 2.9, CCSD(T) 2.5 (on 131). Between like-charged cases that differ only in the ion or the ligand, the 2741 changes were off by 67% of their measured mean size, and 92% of the 1754 of a power of ten or more had the right sign. Within one oxidation state, the 2708 changes were off by 67% of their measured mean size, and 92% of the 1736 of a power of ten or more had the right sign. The check of ωB97M-V, whose marks were 2 powers of ten, 50% and 85%, was missed. For the 270 with a ligand that we class, like this one, as binding by one donor, the mean error was +0.3, with a standard deviation of 1.9. For the 16 with this case's charges, the mean error was −0.1, with a standard deviation of 2.0. For the 23 with this ion, the mean error was +0.3, with a standard deviation of 2.7. For the 17 with this ligand, the mean error was +0.6, with a standard deviation of 1.3.", "scatter": "Independent searches of one solute's outer waters scatter by about 6 kJ/mol, which here is a standard deviation of about 1.5 in the value.", "log₁₀ K of binding": {"ωB97M-V": 0.0, "PBE0-D3(BJ)": -0.4, "r²SCAN-D4": 0.2}, "agreement": "The 3 methods differ in sign, and span 0.6. They share the structures and the model of the water, whose errors aren't in that spread."}, {"model": "with no outer waters", "equation": "[Ag(C₂H₃O₂)(H₂O)₂] + C₂H₃O₂⁻ ⇌ [Ag(C₂H₃O₂)₂]⁻ + 2 H₂O", "known_error": "Against 553 binding constants that were measured, or follow from measured constants, ωB97M-V's values with no outer waters were 9.3 powers of ten off on average (185% of their mean size), with a mean error of +9.3. The other methods' average misses were: PBE0-D3(BJ) 10.0, r²SCAN-D4 10.1, LC-ωPBE-D3(BJ) 10.4, CCSD(T) 9.1 (on 188). Between like-charged cases that differ only in the ion or the ligand, the 2741 changes were off by 121% of their measured mean size, and 93% of the 1754 of a power of ten or more had the right sign. Within one oxidation state, the 2708 changes were off by 120% of their measured mean size, and 93% of the 1736 of a power of ten or more had the right sign. The check of ωB97M-V, whose marks were 2 powers of ten, 50% and 85%, was missed. For the 270 with a ligand that we class, like this one, as binding by one donor, the mean error was +6.9, with a standard deviation of 5.1. For the 16 with this case's charges, the mean error was +8.7, with a standard deviation of 4.2. For the 23 with this ion, the mean error was +4.9, with a standard deviation of 3.1. For the 17 with this ligand, the mean error was +5.8, with a standard deviation of 2.4.", "log₁₀ K of binding": {"ωB97M-V": 5.1, "PBE0-D3(BJ)": 5.9, "r²SCAN-D4": 6.5, "LC-ωPBE-D3(BJ)": 5.8, "CCSD(T)": 6.6}, "agreement": "The 5 methods agree in sign, and span 1.5, or 29% of ωB97M-V's value. They share the structures and the model of the water, whose errors aren't in that spread.", "in_another_continuum": {"ωB97M-V in C-PCM": 7.3}}], "free_energy's_parts_kJ_per_mol": {"ωB97M-V energy in a vacuum": -164.6, "ωB97M-V SMD solvation": 135.6, "B3LYP-D4 nuclear motion, with spin and symmetry": -0.4, "total with no outer waters": -29.3, "ωB97M-V change to the model with outer waters": 29.3, "total with 12 outer waters": 0.0}, "species": [{"species": "[Ag(C₂H₃O₂)(H₂O)₂]", "spin": "singlet", "coordination_number": 3, "shape": "distorted T-shaped", "opposite_each_other": ["H₂O and carboxyl O of C₂H₃O₂"], "bonds_to_the_centre": [{"donor": "carboxyl O of C₂H₃O₂", "B3LYP-D4_lengths_Å": [2.184], "ωB97M-V_bond_orders": [0.22]}, {"donor": "H₂O", "B3LYP-D4_lengths_Å": [2.263, 2.598], "ωB97M-V_bond_orders": [0.15, 0.06]}], "ωB97M-V_charges_e": {"Ag": 0.72, "C₂H₃O₂": -0.84, "H₂O, on average": 0.06}, "most_positive_proton": {"on": "O", "ωB97M-V_charge_e": 0.433, "B3LYP-D4_bond_length_Å": 0.971}, "ωB97M-V_levels_eV": {"highest filled": -9.409, "lowest empty": 0.441}, "ωB97M-V_dipole_D": 10.89, "ωB97M-V_SMD_solvation_energy_kJ_per_mol": -131.9, "CCSD_T1_diagnostic": 0.0148, "B3LYP-D4_zero_point_energy_kJ_per_mol": 252.9, "symmetry_number": 1, "searched": {"relaxations by the learned potential": 528, "constitutions ranked by DFT": 33, "forms that DFT began to relax": 13}, "other_forms": [{"form": "[Ag(C₂H₃O₂)(H₂O)]", "spin": "singlet", "shape": "linear", "donors": {"carboxyl O of C₂H₃O₂": 1, "H₂O": 1}, "free_energy_above_it_with_no_outer_waters_kJ_per_mol": {"ωB97M-V": -7.0, "PBE0-D3(BJ)": -9.7, "r²SCAN-D4": -6.5, "LC-ωPBE-D3(BJ)": -10.4}}], "forms_compared_with_outer_waters": {"about": "Each is from its own search, and as DFT left it. Their free energies are by ωB97M-V and the learned potential's vibrations, and are unsure by about 10 kJ/mol. ", "forms": [{"form": "[Ag(C₂H₃O₂)(H₂O)₂]", "spin": "singlet", "shape": "T-shaped", "donors": {"carboxyl O of C₂H₃O₂": 1, "H₂O": 2}, "free_energy_kJ_per_mol": 0}, {"form": "[Ag(C₂H₃O₂)(H₂O)]", "spin": "singlet", "shape": "linear", "donors": {"carboxyl O of C₂H₃O₂": 1, "H₂O": 1}, "free_energy_kJ_per_mol": 3}]}, "its_clusters_with_outer_waters": [{"hydrogen_bonds_given_to_the_outer_waters": 4, "hydrogen_bonds_taken_from_them": 5, "ωB97M-V_charge_on_them_e": -0.01, "B3LYP-D4_bonds_to_the_centre_Å": {"carboxyl O of C₂H₃O₂": [2.22], "H₂O": [2.276, 2.444]}, "ωB97M-V_chemical_potential_less_that_with_no_outer_waters_kJ_per_mol": -12.9}]}, {"species": "C₂H₃O₂⁻", "spin": "singlet", "ωB97M-V_most_negative_donor's_charge_e": -0.8, "ωB97M-V_levels_eV": {"highest filled": -9.431, "lowest empty": 1.207}, "ωB97M-V_dipole_D": 5.56, "ωB97M-V_SMD_solvation_energy_kJ_per_mol": -301.2, "CCSD_T1_diagnostic": 0.0168, "B3LYP-D4_zero_point_energy_kJ_per_mol": 126.5, "symmetry_number": 1, "searched": {"relaxations by the learned potential": 132, "constitutions ranked by DFT": 1, "forms that DFT began to relax": 1}, "its_clusters_with_outer_waters": [{"hydrogen_bonds_given_to_the_outer_waters": 0, "hydrogen_bonds_taken_from_them": 5, "ωB97M-V_charge_on_them_e": -0.38, "ωB97M-V_chemical_potential_less_that_with_no_outer_waters_kJ_per_mol": -10.3}, {"hydrogen_bonds_given_to_the_outer_waters": 0, "hydrogen_bonds_taken_from_them": 6, "ωB97M-V_charge_on_them_e": -0.39, "ωB97M-V_chemical_potential_less_that_with_no_outer_waters_kJ_per_mol": -15.6}, {"hydrogen_bonds_given_to_the_outer_waters": 0, "hydrogen_bonds_taken_from_them": 5, "ωB97M-V_charge_on_them_e": -0.39, "ωB97M-V_chemical_potential_less_that_with_no_outer_waters_kJ_per_mol": -14.6}]}, {"species": "[Ag(C₂H₃O₂)₂]⁻", "spin": "singlet", "coordination_number": 2, "shape": "linear", "bonds_to_the_centre": [{"donor": "carboxyl O of C₂H₃O₂", "B3LYP-D4_lengths_Å": [2.129, 2.129], "ωB97M-V_bond_orders": [0.23, 0.23]}], "ωB97M-V_charges_e": {"Ag": 0.66, "C₂H₃O₂, on average": -0.83}, "ωB97M-V_levels_eV": {"highest filled": -9.221, "lowest empty": 0.811}, "ωB97M-V_dipole_D": 0.84, "ωB97M-V_SMD_solvation_energy_kJ_per_mol": -235.8, "CCSD_T1_diagnostic": 0.0165, "B3LYP-D4_zero_point_energy_kJ_per_mol": 260.9, "symmetry_number": 2, "searched": {"relaxations by the learned potential": 220, "constitutions ranked by DFT": 11, "forms that DFT began to relax": 9}, "B3LYP-D4_harmonic_wavenumbers_cm⁻¹": "32i 12i 25 35 40 81 86 113 139 210 284 493 509 615 616 666 675 938 940 1019 1020 1043 1044 1336 1337 1404 1405 1410 1412 1428 1432 1581 1584 3042 3043 3124 3124 3159 3159", "B3LYP-D4_atoms_Å": "Ag 0.000 0.000 0.000; O -2.034 0.182 0.605; C -2.481 -0.700 1.429; C -3.944 -0.559 1.802; O -1.790 -1.630 1.895; H -4.164 0.479 2.094; H -4.217 -1.243 2.616; H -4.560 -0.788 0.917; O 2.021 -0.204 -0.637; C 2.558 0.804 -1.230; C 4.001 0.611 -1.659; O 1.965 1.880 -1.449; H 4.624 0.426 -0.770; H 4.381 1.490 -2.195; H 4.080 -0.279 -2.303", "forms_compared_with_outer_waters": {"about": "Each is from its own search, and as DFT left it. Their free energies are by ωB97M-V and the learned potential's vibrations, and are unsure by about 10 kJ/mol. ", "forms": [{"form": "[Ag(C₂H₃O₂)₂(H₂O)]⁻", "spin": "singlet", "shape": "T-shaped", "donors": {"carboxyl O of C₂H₃O₂": 2, "H₂O": 1}, "free_energy_kJ_per_mol": 0}, {"form": "[Ag(C₂H₃O₂)₂]⁻", "spin": "singlet", "shape": "linear", "donors": {"carboxyl O of C₂H₃O₂": 2}, "free_energy_kJ_per_mol": 6}]}, "its_clusters_with_outer_waters": [{"its_form_in_this_cluster": {"form": "[Ag(C₂H₃O₂)₂(H₂O)]⁻", "spin": "singlet", "shape": "T-shaped", "donors": {"carboxyl O of C₂H₃O₂": 2, "H₂O": 1}}, "hydrogen_bonds_given_to_the_outer_waters": 2, "hydrogen_bonds_taken_from_them": 8, "ωB97M-V_charge_on_them_e": -0.37, "B3LYP-D4_bonds_to_the_centre_Å": {"carboxyl O of C₂H₃O₂": [2.196, 2.201], "H₂O": [2.596]}, "ωB97M-V_chemical_potential_less_that_with_no_outer_waters_kJ_per_mol": -15.2}], "the_first_cluster's_B3LYP-D4_atoms_Å": "Ag 0.000 0.000 0.000; O -1.653 -0.945 1.104; C -2.032 -0.462 2.220; C -3.219 -1.103 2.902; O -1.482 0.536 2.766; H -4.117 -0.525 2.629; H -3.106 -1.054 3.993; H -3.363 -2.140 2.573; O 1.981 0.692 -0.646; C 2.488 1.800 -0.267; C 3.884 2.117 -0.755; O 1.904 2.607 0.502; H 4.600 1.567 -0.122; H 4.096 3.190 -0.674; H 4.023 1.776 -1.790; O -1.244 0.746 -2.153; H -1.746 1.470 -1.711; H -1.909 0.075 -2.444; O -0.654 2.752 1.349; H 0.284 2.656 1.044; H -0.872 1.934 1.856; O -5.715 -0.287 0.364; H -6.348 -0.089 -0.342; H -5.311 0.590 0.601; O -3.694 -1.991 -0.444; H -2.935 -1.694 0.109; H -4.435 -1.399 -0.167; O 2.654 -0.444 -3.005; H 2.486 -0.097 -2.093; H 2.279 -1.337 -3.008; O 2.583 2.654 3.169; H 2.089 3.373 3.591; H 2.402 2.753 2.207; O -4.616 2.111 1.002; H -4.229 2.208 1.905; H -3.879 2.334 0.388; O -1.810 4.663 2.916; H -1.304 4.072 2.305; H -2.259 5.297 2.337; O 0.730 1.389 -3.922; H -0.021 1.161 -3.320; H 1.424 0.728 -3.701; O -3.416 2.420 3.505; H -2.932 3.267 3.374; H -2.723 1.733 3.385; O -2.449 2.717 -0.657; H -1.751 2.782 0.051; H -2.498 3.598 -1.056; O -2.982 -1.216 -2.927; H -3.297 -1.526 -2.034; H -3.773 -0.876 -3.372; O 1.521 3.801 -2.874; H 1.249 2.937 -3.273; H 1.390 4.449 -3.581; O 1.273 0.169 3.411; H 0.347 0.326 3.139; H 1.705 1.049 3.357"}], "run_times": ["a search by a learned potential (OrbMol-v2, with a cheap continuum), with single points by B3LYP-D4 in C-PCM water in PySCF, 3 runs (3 to 14 atoms): 18 to 102 s each on 8 vCPUs (AMD EPYC, Intel Xeon).", "relaxation of the likeliest forms by B3LYP-D4 in C-PCM water, in PySCF, 3 runs (14 to 21 atoms): 393 to 1,004 s each on 8 vCPUs (AMD EPYC).", "a search by a learned potential (OrbMol-v2, with a cheap continuum), with single points and forces by B3LYP-D4 in C-PCM water in PySCF, 2 runs (14 to 17 atoms): 168 to 279 s each on 8 vCPUs (AMD EPYC).", "relaxation of the likeliest forms by B3LYP-D4 in C-PCM water, in PySCF, 2 runs (3 to 7 atoms): 17 to 29 s each on 4 vCPUs (AMD EPYC).", "vibrations by B3LYP-D4 in C-PCM water, in PySCF, 3 runs (3 to 11 atoms): 5 to 195 s each on 4 vCPUs (AMD EPYC).", "def2-TZVPD single points in PySCF, in four functionals in SMD water, and in ωB97M-V also in C-PCM and a vacuum, 9 runs (3 to 15 atoms): 11 to 316 s each on 4 vCPUs (AMD EPYC, Intel Xeon).", "vibrations by B3LYP-D4 in C-PCM water, in PySCF, 2 runs (14 to 15 atoms): 136 to 181 s each on 16 vCPUs (AMD EPYC).", "a search for forms with more bound waters by a learned potential (OrbMol-v2, with a cheap continuum), with single points by B3LYP-D4 in C-PCM water in PySCF, 2 runs (17 to 21 atoms): 62 to 73 s each on 8 vCPUs (AMD EPYC, Intel Xeon).", "a search of outer waters by a learned potential (OrbMol-v2, with a cheap continuum), 8 runs (43 to 57 atoms): 577 to 1,532 s each on 32 vCPUs (AMD EPYC).", "relaxation with outer waters by B3LYP-D4 in C-PCM water, in PySCF, 8 runs (43 to 57 atoms): 378 to 868 s each on 16 vCPUs (AMD EPYC, Intel Xeon).", "def2-TZVPD single points in PySCF, in three functionals in SMD water, 4 runs (47 to 53 atoms): 767 to 1,223 s each on 16 vCPUs (AMD EPYC).", "vibrations with outer waters by B3LYP-D4 in C-PCM water, in PySCF, 8 runs (43 to 57 atoms): 1,061 to 2,252 s each on 32 vCPUs (AMD EPYC, Intel Xeon).", "def2-TZVPD single points in PySCF, in three functionals in SMD water, 3 runs (43 atoms): 897 to 1,159 s each on 8 vCPUs (AMD EPYC).", "a search by a learned potential (OrbMol-v2, with a cheap continuum), with single points and forces by B3LYP-D4 in C-PCM water in PySCF (21 atoms): 316 s on 16 vCPUs (AMD EPYC).", "def2-TZVPD single points in PySCF, in three functionals in SMD water (57 atoms): 974 s on 32 vCPUs (Intel Xeon)."]}